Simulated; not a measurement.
{"formula": "BaNiS2", "space_group": "P4/nmm", "property": "phonon-limited electrical resistivity", "method": {"name": "An attempt at harmonic phonons and their coupling to the electrons by linear response in r²SCAN, without spin–orbit coupling, and then at the Boltzmann equation, whose result our own script scales to the converged plasma energy", "program": "dft", "known_error": "In our tests it gave 0.35 to 1.6 times the measured resistivities of 37 compounds, and typically 0.85 times."}, "notes": ["The remaining notes are on the crystal's structure and ground state.", "Without a U, r²SCAN can turn an insulating sulfide or selenide with moments into a metal, as r²SCAN did GaV₄S₈ in our tests, though most such metals had no gap in HSE06 either.", "r²SCAN can give a metal moments that are too large, or that the real one lacks, and can choose the wrong order."], "caution": "Some of these results are doubtful; see the notes after them.", "values": {"resistivity_300K_microohm_cm": null}, "structure": {"origin_choice": 2, "cell": {"a": 4.489, "c": 8.887}, "sites": [["Ba", "2c", 0.25, 0.25, 0.3044], ["Ni", "2c", 0.25, 0.25, 0.9168], ["S", "2a", 0.75, 0.25, 0], ["S", "2c", 0.25, 0.25, 0.6579]], "relaxed_in": "r²SCAN", "starting_structure": "a measured one from the Crystallography Open Database"}, "measured": ["The measured resistivity is about 200 μΩ cm, in the basal plane, at 300 K, by a four-probe technique, on single crystals (Santos-Cottin et al., arXiv:1510.03458, 2015).", "A measured resistivity includes scattering by defects, and in a magnet by spins."], "ground_state": {"method": "r²SCAN", "program": "dft", "energy_above_hull_meV_per_atom": 22, "magnetic_order": "antiferromagnetic"}, "notes_on_the_results": {"notes": ["No value is given. The ground state has moments, which a run in PBEsol didn't keep, and this calculation is of the crystal without them.", "It is a semimetal or a poor metal, with a plasma energy of 1.1 eV in r²SCAN, whose few carriers depend too much on the functional and the mesh. The run's numbers follow all the same. They may be far off.", "The DFT code relaxed the crystal again in r²SCAN, where its volume is 3.4% smaller and its cell's proportions change by 2%. Linear response gave its harmonic phonons and their coupling to the electrons, on a mesh that stands for a supercell 12 Å wide. The electrons' smearing of 0.4 eV, with which the phonons were calculated, can hide a weak charge-density wave. For the sums over the Fermi surface, the phonons and their coupling were interpolated onto a much denser mesh.", "By the Boltzmann equation, phonons give a perfect crystal 103 μΩ cm at 300 K, as the inverse of its mean conductivity. It is 69.8 in the plane of a and b, and 2037 along c.", "Carriers, in r²SCAN: a plasma energy of 1.12 eV, 0.22 states per eV per atom at the Fermi level, and a root mean square speed of 0.22 × 10⁶ m/s. The plasma energy is a root mean square over directions. It is 1.36 in the plane of a and b, and 0.234 along c. The density of states is averaged over much less than 0.1 eV, and a mean over that range differs from it.", "Scattering: λ = 0.13, and λ_tr = 0.15 with each collision counted by how much it turns the current. Half of λ_tr comes from phonons under 18.4 meV. The lifetime, by Drude's formula, is 37.8 fs.", "In μΩ cm, the resistivity is 1207 λ_tr over the square of the plasma energy in eV, times 0.94 for how fully 300 K excites the phonons, and times 0.75 for the rest: the current favours the states that scatter least, and the bands change within kT of the Fermi level. With only the temperature and the phonons' excitation changed, as in Ziman's formula, it rises by 0.371% per K at 300 K, and falls to 14.4 μΩ cm at 77 K, where that formula errs high. Half of the resistivity at 77 K comes from phonons under 16.8 meV.", "The mean free path, weighted by the current, is 9.24 nm. A square wire 8 nm wide along a, the best of three directions at right angles, would have 137 μΩ cm, if its walls scatter every electron diffusely. Wires in other directions may differ: in our two tests on cubic metals, they gave up to 7% more in NiAl, and about twice as much in ReO₃.", "By Drude's formula, the resistivity is scaled from the plasma energy on the Fermi surface's mesh to the converged one. The mean free path isn't scaled, and its change with the mesh isn't given. With an eighth of the points on the mesh for the Fermi surface, the resistivity comes out within 1%, and the wire's differs by under 1%. The density of states on the mesh for the Fermi surface is 5% above the converged one, so λ is probably about as much too high. The figure that is given for the states at the Fermi level is the converged one, and not the mesh's. The phonons' own mesh wasn't refined. At q = (0, 0, 0.5), q = (0.5, 0, 0.5) and q = (0.5, 0.5, 0.5) in the reciprocal axes of the cell that is given, where a distortion would double the primitive cell, the phonons are merely interpolated, so an instability there could be missed.", "The remaining notes are on the crystal's structure and ground state.", "In its magnetic order, a distortion strains the crystal by up to 0.3%, which is averaged out in the structure that is given."]}, "run_times": {"this_property": ["r²SCAN single point, 2 runs (8 atoms): 6 s (75 k-points) and 16 s (512 k-points) on 4 vCPUs (AMD EPYC).", "r²SCAN relaxation (8 atoms, 216 k-points, 6 steps): 21 s on 4 vCPUs (AMD EPYC).", "r²SCAN DFPT electron–phonon coupling with its ground state, Boltzmann resistivity and Eliashberg equations (8 atoms, 216 k-points, 8-point q-mesh, 4,096-point fine k- and q-mesh): 17 min on 60 vCPUs (Intel Xeon).", "Together these used 17 vCPU-hours."]}}